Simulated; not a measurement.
{"material": "amorphous SiO₂/largely crystalline HfO₂ with an oxide layer of 50% Ge and 50% Y", "family": "dipole layers between amorphous silica and largely crystalline hafnia", "design": {"dopant": "Y", "codopant": "Ge", "share": 50}, "added_cations_1e14_per_cm2": {"Ge": 3.63, "Y": 3.63}, "method": "Learned potentials made this structure. NEP89 quenched the two films, and PET-MAD relaxed them, and then, with every mass set to 25 u, melted the middle of the stack at 5000 K, held it at 3200 K for 4.5 ps, cooled it to 1400 K in 9 ps and then to 100 K, and relaxed it. r²SCAN at 500 eV (PAW, Γ point, dipole correction) then relaxed it for up to 12 steps, towards 0.12 eV/Å. Atoms tagged 0 stayed where the potentials put them, and those tagged 2 moved as one body. The undoped stacks' and crystalline oxides' values were calculated beforehand in the DFT code, with the same PAW files. A threshold shift is the vacuum step of a blank, which is the same stack with a layer of HfO₂, less this stack's.", "check_against_measurements": "This method missed its check: for six elements, differences between mean shifts were 0.32 V off, where 0.25 was allowed and predicting no change gives 0.44. That supports a large change's direction, and not its size. The other quantities are unchecked. No measured shift was compared for Ge. Measured with Y alone, in other stacks: −0.14 V for 0.1 nm of its oxide, and −0.22 V for 0.7 nm (Zheng et al., IEEE Transactions on Electron Devices, 2022).", "limits": "There is no silicon channel, gate metal or fixed charge, and the layer was put at the interface by hand. The potentials have no explicit long-range electrostatics. PET-MAD's energies favour large dipoles more than r²SCAN's do, so it probably exaggerates differences between layers. The slab's free faces can set its gap. The melt's height is fixed by an assumed volume for each oxide, which the added thickness mostly repeats.", "note": "This is one small glass. Its step scatters from glass to glass by 0.6 to 1.2 V, depending on the layer, so only the mean of many is a prediction. A state's shares are as the DFT code divides it among the atoms, and another division would give other shares.", "zero_of_the_shifts": "The blank only adds HfO₂ to HfO₂, which should shift nothing, yet its vacuum step lies 0.26 ± 0.05 V from that of the stack with no layer, for an unknown cause. So the zero of these shifts is unsure by about that much, and those from the blank were mostly more negative than the measured ones. This layer's mean shift is negative from the blank and positive from the stack with no layer, so the calculation doesn't show which way it moves a threshold.", "threshold_shift_of_all_cells_V": {"mean": -0.162, "standard_error": 0.073, "cells": 127, "mean_from_the_stack_with_no_layer": 0.098}, "r2SCAN": {"vacuum_step_hafnia_less_silica_eV": -1.727, "slab_gap_eV": 3.844, "highest_filled_state_shares": {"Si": 0.03, "O": 0.95, "Hf": 0.0, "Ge": 0.01, "Y": 0.01}, "lowest_empty_state_shares": {"Si": 0.01, "O": 0.51, "Hf": 0.3, "Ge": 0.13, "Y": 0.05}, "threshold_shift_V": -0.105, "largest_force_left_eV_per_angstrom": 0.074, "dopants": {"Ge": {"effective_coordination_number": 4.27, "oxygen_bond_angstrom": 1.795, "share_of_its_oxygens_on_Si": 0.15, "share_of_its_oxygens_on_Hf": 0.46}, "Y": {"effective_coordination_number": 5.05, "oxygen_bond_angstrom": 2.242, "share_of_its_oxygens_on_Si": 0.39, "share_of_its_oxygens_on_Hf": 0.67}}, "Si_O_Si_bridges": 41, "oxygens_on_one_Si": 14, "O_O_bonds": 0}, "structure_from_the_learned_potentials": {"cell_angstrom": [10.5, 10.5, 29.0], "elements": "Si O O O O Si O Si O O O O O O O O Si O O O O Si Si O Si Si Si Si O O O O O O O O O Si O O O Si Si O O O Si O Si Si Si Si O O Si O O O O O O O Si Si O O Si Si O Si O O Hf O O O Hf O O Hf O Hf Hf Hf O O O Hf Hf Hf O O O O O O O O O O O Hf O Hf Hf O O O Hf Hf O Hf O Hf O O O O O Hf Hf O O O O O Hf O O O O Hf Hf O Hf O O O O O O O Hf Hf O O Ge Y O O O O Ge O Y O O Y O Y Ge O O O O Ge", "tags": "1111100110011010000000000111011101111111110010011001101101101011000000012121111111212112121212121221222211211111112122222122211122122111222212221111111111111111111111", "positions_angstrom": [[1.686, 0.517, 11.417], [6.476, 9.818, 12.376], [8.845, 9.251, 13.019], [4.144, 10.014, 10.509], [0.184, 4.792, 14.022], [8.188, 0.898, 6.726], [1.486, 5.811, 5.077], [3.114, 3.166, 12.112], [2.31, 9.73, 12.187], [5.612, 6.841, 7.073], [10.018, 4.666, 8.336], [8.462, 3.508, 9.776], [7.311, 1.723, 13.513], [2.063, 1.444, 7.697], [8.437, 8.917, 10.507], [3.98, 1.221, 5.748], [5.26, 0.381, 6.319], [0.76, 6.857, 7.392], [5.217, 0.581, 7.919], [10.128, 4.132, 5.83], [8.543, 2.496, 7.052], [6.962, 6.324, 7.872], [1.515, 7.2, 5.986], [6.756, 0.891, 5.914], [4.861, 9.972, 9.028], [2.218, 6.052, 11.1], [9.464, 2.451, 10.506], [7.751, 8.726, 11.998], [9.312, 0.175, 5.751], [6.998, 7.319, 12.269], [7.125, 4.751, 11.62], [3.111, 7.408, 10.827], [3.102, 7.544, 6.2], [5.976, 2.944, 10.056], [3.025, 4.663, 11.425], [10.267, 3.318, 11.702], [6.297, 9.565, 9.609], [0.384, 3.388, 13.237], [1.553, 10.406, 9.897], [10.406, 1.74, 9.323], [6.592, 5.456, 9.183], [7.618, 5.851, 12.721], [1.259, 4.335, 5.79], [4.125, 8.691, 8.334], [1.464, 5.766, 9.696], [7.865, 5.227, 7.006], [2.407, 1.551, 6.066], [0.093, 7.38, 14.664], [7.653, 6.047, 19.07], [0.943, 5.465, 8.213], [9.067, 4.085, 7.085], [7.749, 9.148, 9.05], [7.173, 5.172, 14.091], [0.387, 9.993, 7.616], [0.065, 6.306, 13.443], [1.297, 9.886, 16.681], [1.448, 0.438, 5.371], [8.473, 1.367, 11.234], [1.256, 6.474, 12.335], [7.754, 7.709, 8.305], [10.16, 2.327, 14.254], [8.077, 10.421, 8.071], [6.996, 4.165, 10.108], [3.463, 8.826, 11.523], [0.643, 8.482, 5.433], [5.111, 9.277, 5.994], [0.287, 9.986, 5.993], [4.492, 8.036, 6.878], [2.027, 2.975, 5.333], [0.948, 0.635, 8.617], [1.867, 4.512, 7.293], [9.187, 6.271, 12.6], [8.548, 9.704, 22.385], [5.94, 8.776, 15.17], [4.667, 9.697, 23.871], [6.048, 2.739, 19.865], [9.894, 0.79, 19.394], [4.471, 0.476, 14.201], [1.231, 1.341, 18.645], [2.092, 6.268, 18.43], [5.757, 4.329, 17.818], [4.639, 7.988, 19.852], [0.713, 0.942, 23.482], [2.459, 10.025, 18.381], [7.433, 0.955, 22.102], [8.743, 9.64, 20.219], [3.925, 9.747, 16.64], [5.965, 0.95, 23.495], [10.328, 8.716, 16.139], [3.305, 6.188, 22.391], [8.754, 6.175, 20.32], [1.858, 9.69, 23.909], [3.584, 6.141, 20.177], [4.667, 6.191, 23.872], [9.296, 9.518, 17.844], [1.86, 6.187, 23.909], [3.637, 9.804, 20.262], [7.112, 6.203, 23.923], [1.862, 2.688, 23.908], [0.798, 9.591, 19.618], [4.717, 4.447, 21.907], [0.715, 7.94, 23.486], [4.713, 0.945, 21.91], [0.714, 4.44, 23.485], [2.611, 2.768, 18.283], [2.751, 1.852, 16.348], [4.67, 2.699, 23.864], [6.777, 0.663, 18.475], [7.374, 9.305, 18.632], [10.098, 7.989, 19.523], [3.425, 4.682, 18.018], [5.272, 0.818, 19.915], [5.696, 1.92, 16.198], [10.005, 4.462, 19.77], [9.96, 0.954, 21.898], [3.386, 3.0, 20.148], [9.965, 7.948, 21.902], [4.718, 7.939, 21.913], [9.918, 9.703, 23.856], [5.964, 4.45, 23.497], [8.55, 6.203, 22.391], [5.578, 8.465, 18.074], [7.435, 7.951, 22.105], [7.113, 2.701, 23.917], [7.11, 9.701, 23.914], [8.333, 4.669, 18.496], [4.883, 4.421, 19.725], [6.163, 6.174, 19.705], [2.186, 0.94, 22.094], [9.919, 6.198, 23.864], [0.74, 6.275, 19.941], [8.548, 2.704, 22.386], [3.303, 9.691, 22.392], [3.52, 6.803, 16.626], [9.108, 0.727, 13.27], [9.297, 1.754, 17.682], [9.962, 4.452, 21.901], [2.191, 7.938, 22.101], [7.435, 4.457, 22.106], [2.187, 4.439, 22.096], [9.226, 2.627, 20.196], [9.921, 2.7, 23.858], [5.966, 7.947, 23.5], [3.303, 2.691, 22.387], [8.169, 7.389, 18.34], [3.894, 1.081, 18.472], [4.276, 0.906, 15.959], [5.974, 3.39, 14.255], [4.342, 8.389, 12.818], [4.334, 4.304, 15.295], [9.688, 10.388, 15.17], [4.638, 2.869, 12.586], [4.916, 8.029, 16.452], [0.48, 7.373, 17.689], [7.198, 2.67, 17.829], [5.956, 6.537, 16.438], [6.139, 9.453, 20.26], [6.208, 1.474, 11.562], [0.336, 0.802, 12.202], [0.346, 1.411, 16.146], [4.722, 5.289, 16.611], [1.99, 3.146, 13.291], [2.644, 1.852, 11.226], [0.995, 4.113, 18.471], [2.925, 8.079, 18.706], [5.314, 9.494, 13.725]]}, "structure_after_r2SCAN": {"cell_angstrom": [10.5, 10.5, 29.0], "elements": "Si O O O O Si O Si O O O O O O O O Si O O O O Si Si O Si Si Si Si O O O O O O O O O Si O O O Si Si O O O Si O Si Si Si Si O O Si O O O O O O O Si Si O O Si Si O Si O O Hf O O O Hf O O Hf O Hf Hf Hf O O O Hf Hf Hf O O O O O O O O O O O Hf O Hf Hf O O O Hf Hf O Hf O Hf O O O O O Hf Hf O O O O O Hf O O O O Hf Hf O Hf O O O O O O O Hf Hf O O Ge Y O O O O Ge O Y O O Y O Y Ge O O O O Ge", "tags": "1111100110011010000000000111011101111111110010011001101101101011000000012121111111212112121212121221222211211111112122222122211122122111222212221111111111111111111111", "positions_angstrom": [[1.793, 0.517, 11.381], [6.596, 9.829, 12.222], [8.951, 9.305, 12.964], [4.186, 10.04, 10.519], [0.281, 4.856, 13.908], [8.188, 0.898, 6.726], [1.486, 5.811, 5.077], [3.226, 3.172, 12.055], [2.361, 9.701, 12.164], [5.612, 6.841, 7.073], [10.018, 4.666, 8.336], [8.479, 3.531, 9.774], [7.443, 1.753, 13.405], [2.063, 1.444, 7.697], [8.532, 8.955, 10.436], [3.98, 1.221, 5.748], [5.26, 0.381, 6.319], [0.76, 6.857, 7.392], [5.217, 0.581, 7.919], [10.128, 4.132, 5.83], [8.543, 2.496, 7.052], [6.962, 6.324, 7.872], [1.515, 7.2, 5.986], [6.756, 0.891, 5.914], [4.861, 9.972, 9.028], [2.359, 6.052, 11.018], [9.505, 2.471, 10.459], [7.882, 8.764, 11.927], [9.312, 0.175, 5.751], [7.14, 7.354, 12.218], [7.189, 4.767, 11.656], [3.258, 7.406, 10.756], [3.102, 7.544, 6.2], [6.005, 2.983, 10.069], [3.141, 4.649, 11.328], [10.335, 3.355, 11.624], [6.302, 9.524, 9.577], [0.465, 3.441, 13.145], [1.594, 10.407, 9.876], [10.432, 1.764, 9.282], [6.616, 5.482, 9.207], [7.82, 5.921, 12.655], [1.259, 4.335, 5.79], [4.125, 8.691, 8.334], [1.519, 5.771, 9.67], [7.865, 5.227, 7.006], [2.407, 1.551, 6.066], [0.289, 7.444, 14.513], [8.138, 6.176, 18.822], [0.943, 5.465, 8.213], [9.067, 4.085, 7.085], [7.762, 9.147, 9.026], [7.52, 5.273, 14.073], [0.387, 9.993, 7.616], [0.221, 6.364, 13.317], [1.718, 9.981, 16.467], [1.448, 0.438, 5.371], [8.555, 1.358, 11.176], [1.452, 6.503, 12.271], [7.754, 7.709, 8.305], [10.24, 2.413, 14.183], [8.077, 10.421, 8.071], [7.028, 4.195, 10.122], [3.537, 8.816, 11.503], [0.643, 8.482, 5.433], [5.111, 9.277, 5.994], [0.287, 9.986, 5.993], [4.492, 8.036, 6.878], [2.027, 2.975, 5.333], [0.948, 0.635, 8.617], [1.867, 4.512, 7.293], [9.375, 6.346, 12.409], [9.079, 9.827, 22.158], [6.281, 8.856, 14.953], [5.198, 9.82, 23.644], [6.563, 2.856, 19.63], [10.382, 0.909, 19.196], [4.703, 0.531, 14.015], [1.704, 1.448, 18.448], [2.562, 6.377, 18.24], [6.221, 4.419, 17.583], [5.123, 8.111, 19.636], [1.244, 1.065, 23.255], [2.91, 10.125, 18.16], [7.964, 1.078, 21.875], [9.229, 9.766, 20.018], [4.332, 9.839, 16.45], [6.496, 1.073, 23.269], [10.719, 8.81, 15.98], [3.836, 6.311, 22.164], [9.231, 6.304, 20.084], [2.39, 9.813, 23.682], [4.092, 6.253, 19.97], [5.199, 6.314, 23.646], [9.777, 9.664, 17.679], [2.391, 6.31, 23.683], [4.136, 9.943, 20.032], [7.644, 6.326, 23.696], [2.394, 2.812, 23.682], [1.274, 9.703, 19.423], [5.249, 4.57, 21.681], [1.247, 8.063, 23.26], [5.245, 1.068, 21.683], [1.246, 4.563, 23.258], [3.078, 2.874, 18.064], [3.141, 1.959, 16.143], [5.202, 2.822, 23.638], [7.238, 0.784, 18.225], [7.848, 9.443, 18.44], [10.582, 8.108, 19.331], [3.902, 4.788, 17.843], [5.741, 0.956, 19.671], [6.066, 2.025, 15.971], [10.477, 4.583, 19.537], [10.492, 1.077, 21.671], [3.911, 3.07, 19.931], [10.496, 8.072, 21.676], [5.249, 8.062, 21.686], [10.449, 9.826, 23.629], [6.495, 4.573, 23.271], [9.082, 6.326, 22.164], [6.035, 8.623, 17.872], [7.967, 8.074, 21.878], [7.644, 2.824, 23.691], [7.641, 9.824, 23.688], [8.809, 4.79, 18.266], [5.387, 4.528, 19.493], [6.652, 6.288, 19.466], [2.718, 1.063, 21.867], [10.45, 6.321, 23.637], [1.219, 6.39, 19.749], [9.08, 2.827, 22.16], [3.835, 9.814, 22.165], [3.942, 6.929, 16.454], [9.232, 0.773, 13.208], [9.775, 1.878, 17.493], [10.493, 4.575, 21.675], [2.722, 8.062, 21.874], [7.966, 4.58, 21.88], [2.718, 4.562, 21.869], [9.712, 2.756, 19.993], [10.452, 2.823, 23.631], [6.497, 8.07, 23.273], [3.834, 2.814, 22.16], [8.643, 7.527, 18.108], [4.363, 1.192, 18.216], [4.655, 1.01, 15.768], [6.248, 3.534, 14.048], [4.438, 8.397, 12.787], [4.657, 4.463, 15.113], [10.033, 10.453, 15.023], [4.739, 2.904, 12.55], [5.332, 8.136, 16.285], [0.949, 7.485, 17.504], [7.675, 2.78, 17.571], [6.381, 6.661, 16.298], [6.63, 9.592, 20.056], [6.262, 1.473, 11.517], [0.457, 0.867, 12.156], [0.763, 1.49, 15.929], [5.152, 5.405, 16.424], [2.073, 3.177, 13.218], [2.771, 1.836, 11.194], [1.473, 4.221, 18.275], [3.379, 8.189, 18.549], [5.486, 9.516, 13.58]]}, "run_times": ["melt and quench of 2 cells with the learned potential PET-MAD, 64 runs (166 atoms): 2,985 to 5,822 s each on 4 vCPUs (AMD EPYC, Intel Xeon).", "r²SCAN relaxation, 128 runs (166 atoms): 103 to 894 s each on 16 vCPUs (AMD EPYC, Intel Xeon).", "HSE06 single point, 4 runs (166 atoms): 470 to 863 s each on 16 vCPUs (AMD EPYC, Intel Xeon)."]}